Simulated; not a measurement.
{"formula": "Sr3Mn2O5Cl2", "space_group": "I4/mmm", "property": "relaxed structure and formation energy", "method": {"name": "r²SCAN+U (U = 1.7 eV on Mn)", "program": "dft", "known_error": "On oxides and halides with a U in our tests, it missed measured formation enthalpies by 0.03 eV per atom and volumes by 1% on average. Its competing phases and elements may have used any of our builds. Put on one zero, their energies agreed within 0.13 meV per atom in nine of ten, but about one magnetic run in fifty ended in another state."}, "notes": ["A learned potential took the relaxation's first steps, and DFT finished it. No distortion of lower symmetry was looked for, except any that an order of spins or orbitals brings, so the crystal may be unstable against one.", "The hull is built from a list of measured and predicted phases of these elements, in the same method. Most of those were relaxed by a learned potential and then loosely by DFT, which in a few left the potential's cell as it was.", "The energies of the metals with a U, and of O₂, F₂ and Cl₂, each have a shift that is fitted to measured formation enthalpies.", "The states at the Fermi level are averaged over about 0.1 eV.", "A label such as Sr1 counts that element's sites, in the structure's order.", "The formation energy is relative to fcc Sr (ferromagnetic in r²SCAN, unlike the real metal; the moments lower that metal by about 8 meV per Sr atom), Mn's fitted energy, O₂'s fitted energy and Cl₂'s fitted energy.", "Our list of phases has no other structure of this formula, so none was compared.", "r²SCAN+U can choose the wrong magnetic order, or give one to a crystal that really has none."], "caution": "Some of these results are doubtful; see the notes after them.", "values": {"formation_energy_eV_per_atom": -2.67, "energy_above_hull_meV_per_atom": 1, "band_gap_eV": 0.0, "states_at_fermi_level_per_eV_per_atom": 0.18, "unenhanced_sommerfeld_coefficient_mJ_per_K2_per_mol_of_atoms": 0.43, "density_g_per_cm3": 4.67, "volume_Å3_per_atom": 15.53, "magnetic_order": "ferromagnetic", "kind_of_order_is_decided_in_this_method": false, "net_moment_μB_per_formula_unit": 8.0, "dimensions_of_bonding": 3, "is_polar": false, "nearest_neighbours_Å": {"Mn–O": 1.92, "Sr–O": 2.53, "Mn–Cl": 2.93}, "neighbours": {"Sr1": "12 O (4 at 2.80 and 8 at 2.89 Å) [SrO₁₂ cuboctahedron]", "Sr2": "4 O at 2.53 Å, 5 Cl (4 at 3.03 and 1 at 3.36 Å) and 4 Mn at 3.32 Å", "Mn": "5 O (1 at 1.92 and 4 at 1.99 Å) and 1 Cl at 2.93 Å [MnO₅Cl octahedron, uneven bonds, angles 84 to 96°]", "O1": "2 Mn at 1.92 Å (180° apart) and 4 Sr at 2.80 Å", "O2": "2 Mn at 1.99 Å (169° apart) and 4 Sr (2 at 2.53 and 2 at 2.89 Å)", "Cl": "1 Mn at 2.93 Å and 5 Sr (4 at 3.03 and 1 at 3.36 Å)"}, "shortest_distances_of_other_pairs_Å": {"Sr–Sr": 3.7, "Mn–Mn": 3.84}, "lowest_mixture_of_other_formulas": [{"formula": "Sr2Mn2O5", "space_group": "Pbam", "share_of_atoms": 0.562, "formation_energy_eV_per_atom": -2.611, "structure_is_from": "the Materials Project"}, {"formula": "Sr4OCl6", "space_group": "P6_3mc", "share_of_atoms": 0.229, "formation_energy_eV_per_atom": -2.928, "structure_is_from": "the Materials Project"}, {"formula": "SrMnO2Cl", "space_group": "Cmcm", "share_of_atoms": 0.208, "formation_energy_eV_per_atom": -2.551, "structure_is_from": "Alexandria"}], "energy_above_that_mixture_meV_per_atom": 1}, "structure": {"cell": {"a": 3.955, "c": 23.821}, "sites": [["Sr", "2a", 0, 0, 0], ["Sr", "4e", 0, 0, 0.1553], ["Mn", "4e", 0, 0, 0.4195], ["O", "2b", 0, 0, 0.5], ["O", "8g", 0, 0.5, 0.0887], ["Cl", "4e", 0, 0, 0.2963]], "relaxed_in": "r²SCAN+U (U = 1.7 eV on Mn)", "before_relaxation": {"source": "a guess, made by putting other elements into another crystal's structure, and relaxing or resizing it with learned potentials", "space_group": "I4/mmm", "cell": {"a": 3.92, "c": 24.071}, "sites": [["Sr", "2a", 0, 0, 0], ["Sr", "4e", 0, 0, 0.1547], ["Mn", "4e", 0, 0, 0.4208], ["O", "2b", 0, 0, 0.5], ["O", "8g", 0, 0.5, 0.0877], ["Cl", "4e", 0, 0, 0.297]]}}, "notes_on_the_results": {"notes": ["Through its 12 O, Sr1 shares faces with 6 Sr and 8 Mn, and corners with 12 Sr. Through its 4 O and 5 Cl, Sr2 shares faces with 5 Sr and 4 Mn, edges with 4 Sr, and corners with 8 Sr and 1 Mn. Through its 5 O and 1 Cl, Mn shares faces with 8 Sr, and corners with 1 Sr and 5 Mn (Mn–O–Mn 169 to 180°).", "The relaxed crystal is itself among the listed phases, one built by analogy with a form of Sr₃Fe₂O₅Cl₂.", "The magnetic order is undecided, since the lowest states are too close to rank with confidence.", "The Mn ions lie on a symmetry axis and, by a rough count from the net moment, may have their d level partly filled, and no run started from a Jahn–Teller distortion that alternates from ion to ion. So r²SCAN+U could have missed a gap that needs such a distortion, or an order of the orbitals or charges.", "Occupations of the d shells' natural orbitals, out of 1 for each spin, with U = 1.7 eV on Mn: Mn, majority 1.00, 0.99 × 2, 0.84, 0.70 and minority 0.19, 0.15, 0.09, 0.08 × 2.", "The electrons with a U may settle in several states, and this is the lowest that a search found in this cell.", "Its electrons could fill whole bands, but these overlap the next by at least 1.85 eV.", "The crystal comes out as a metal with its U, which suits insulators: a U favours moments, and an order of charges or orbitals that would open a gap can be missed."]}, "run_times": {"relaxation_and_ground_state": ["The learned potential PET-OMat, first guess at the structure, which DFT may not use (12 atoms): 9 s on 4 vCPUs (AMD EPYC).", "r²SCAN+U single point, 9 runs (spin-polarised): from 10 s (12 atoms, 25 k-points, light settings) to 47 s (12 atoms, 144 k-points, light settings) on 4 vCPUs (Intel Xeon), summing to 3.6 min.", "r²SCAN+U single point, 5 runs (spin-polarised): from 16 s (12 atoms, 675 k-points) to 25 s (24 atoms, 72 k-points, light settings) on 16 vCPUs (Intel Xeon), summing to 1.7 min.", "r²SCAN+U search for the lowest filling of the orbitals, 2 runs (12 atoms, 25 k-points, spin-polarised, light settings): 11 to 13 s each on 4 vCPUs (Intel Xeon).", "r²SCAN+U relaxation, 10 runs (spin-polarised): from 22 s (24 atoms, 100 k-points, 2 steps) to 49 s (24 atoms, 60 k-points, 7 steps) on 16 vCPUs, summing to 5.4 min.", "r²SCAN+U single point with band energies, 2 runs (12 atoms, 675 k-points, spin-polarised): 20 s (bands at 13 k-points) and 81 s (bands at 119 k-points) on 16 vCPUs (Intel Xeon).", "Together these used 2.6 vCPU-hours."]}}